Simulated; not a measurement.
{"formula": "Sr2MgCu3Sb4", "space_group": "P-4m2", "property": "electric field gradients and quadrupole couplings", "method": {"name": "r²SCAN", "program": "dft", "known_error": "In our tests on 74 crystals, 83 quadrupole couplings of various elements lay typically 10% from the measured ones, and within 25% four times in five, though small ones can be far off."}, "notes": ["The gradients are for atoms at rest. Vzz is the tensor's principal value of largest size. A coupling is the size of eQVzz/h, for the isotope's tabulated quadrupole moment Q (Stone, IAEA, INDC(NDS)-0833, 2021). A site's number counts its element's sites in the structure's order.", "Spin–orbit coupling is left out, which can move the gradients at and beside Sb. In our tests it moved some heavy elements' by next to nothing, and Bi's in Bi₂Se₃ by over half."], "caution": "Some of these results are doubtful; see the notes after them.", "structure": {"cell": {"a": 4.626, "c": 11.117}, "sites": [["Sr", "2g", 0, 0.5, 0.2607], ["Mg", "1a", 0, 0, 0], ["Cu", "1b", 0.5, 0.5, 0], ["Cu", "2g", 0, 0.5, 0.6241], ["Sb", "1c", 0.5, 0.5, 0.5], ["Sb", "1d", 0, 0, 0.5], ["Sb", "2g", 0, 0.5, 0.8568]], "relaxed_in": "r²SCAN", "starting_structure": "a calculated one from the Alexandria database"}, "values": {"sites": {"Sr": {"Vzz_1e21_V_per_m2": 1.79, "asymmetry": 0.08, "isotope": "87Sr", "quadrupole_coupling_size_MHz": 13.2, "highest_NQR_line_MHz": 2.2}, "Mg": {"Vzz_1e21_V_per_m2": -0.34, "asymmetry": 0.0, "isotope": "25Mg", "quadrupole_coupling_size_MHz": 1.63, "highest_NQR_line_MHz": 0.49}, "Cu1": {"Vzz_1e21_V_per_m2": -0.7, "asymmetry": 0.0, "Vzz_axis": "along c", "isotope": "63Cu", "quadrupole_coupling_size_MHz": 3.72, "highest_NQR_line_MHz": 1.86}, "Cu2": {"Vzz_1e21_V_per_m2": -1.57, "asymmetry": 0.09, "Vzz_axis": "along c (towards a neighbouring Sb)", "isotope": "63Cu", "quadrupole_coupling_size_MHz": 8.34, "highest_NQR_line_MHz": 4.18}, "Sb1": {"Vzz_1e21_V_per_m2": -27.4, "asymmetry": 0.0, "isotope": "121Sb", "quadrupole_coupling_size_MHz": 360, "highest_NQR_line_MHz": 108}, "Sb2": {"Vzz_1e21_V_per_m2": -27.8, "asymmetry": 0.0, "isotope": "121Sb", "quadrupole_coupling_size_MHz": 365, "highest_NQR_line_MHz": 109}, "Sb3": {"Vzz_1e21_V_per_m2": -7.18, "asymmetry": 0.12, "isotope": "121Sb", "quadrupole_coupling_size_MHz": 94.3, "highest_NQR_line_MHz": 28.2}}}, "ground_state": {"method": "r²SCAN", "program": "dft", "energy_above_hull_meV_per_atom": 36, "magnetic_order": "none"}, "notes_on_the_results": {"notes": ["By Löwdin's projections, Cu1's d orbitals hold 9.84 electrons, and dxy + dx²−y² − (dxz + dyz)/2 − dz² is 0.00, with z along the axis of Vzz; Cu2's d orbitals hold 9.78 electrons, and dxy + dx²−y² − (dxz + dyz)/2 − dz² is 0.00, with z along the axis of Vzz. These counts move charge from anions to cations, so they compare only between sites with like neighbours, and to about 0.03 electron. A positive imbalance makes Vzz more positive, but uneven p orbitals, which aren't counted, often outweigh it.", "At Sr, Mg, Sb1, Sb2 and Sb3, a coarser mesh of k-points may change the gradient by up to a quarter, or by 0.04 × 10²¹ V/m² where it is small."]}, "run_times": {"this_property": ["r²SCAN single point with electric field gradients (10 atoms, 1,620 k-points): 50 s on 16 vCPUs (Intel Xeon).", "r²SCAN single point with electric field gradients (10 atoms, 768 k-points): 99 s on 4 vCPUs (Intel Xeon).", "r²SCAN single point (10 atoms, 384 k-points): 96 s on 4 vCPUs (Intel Xeon).", "Together these used 26 vCPU-minutes."]}}